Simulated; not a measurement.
{"formula": "Zn4BeS5", "space_group": "I-4m2", "property": "point defect", "of": {"defect": "Al on Zn's site", "site": ["Zn", "4e", 0, 0, 0.1981]}, "method": {"name": "HSE06 supercell at one k-point, with the atoms held where r²SCAN left them after a search in PBEsol, and corrected for its size", "program": "VASP 6.6.1, with our DFT code for the band gap and the permittivities, and pydefect 0.10.1 for the correction", "known_error": "Twenty donors' levels were 0.13 eV from measured ones on average, but the eight deeper than 0.1 eV were 0.3 off and the worst 1.2."}, "notes": ["Only the nearest neighbours are listed, so longer bonds may be left out.", "The remaining notes are on the crystal's structure and ground state.", "The gap in r²SCAN is typically 20 to 30% too narrow, by our tests."], "caution": "Some of these results are doubtful; see the notes after them.", "structure": {"cell": {"a": 3.726, "c": 26.625}, "sites": [["Zn", "4e", 0, 0, 0.1981], ["Zn", "4e", 0, 0, 0.4057], ["Be", "2a", 0, 0, 0], ["S", "2c", 0, 0.5, 0.25], ["S", "4f", 0, 0.5, 0.042], ["S", "4f", 0, 0.5, 0.6462]], "relaxed_in": "r²SCAN", "starting_structure": "a calculated one, made by putting other elements into a structure from the Materials Project or the Crystallography Open Database and relaxing it with the learned potential PET-OMat"}, "values": {"host_band_gap_eV": 3.75, "stable_charges": [1, -1], "further_charges_may_be_stable": true, "transition_levels": [{"charges": "+1/-1", "above_valence_band_eV": 3.68, "below_conduction_band_eV": 0.08}]}, "ground_state": {"method": "r²SCAN", "program": "our DFT code", "energy_above_hull_meV_per_atom": 22, "magnetic_order": "none"}, "notes_on_the_results": {"notes": ["Charges from +1 to −1 were calculated, in a supercell of 90 atoms whose images lie 11.2 Å apart. There, at one mean-value k-point, away from Γ, VASP relaxed ten defect structures with PBEsol, and then, with r²SCAN, the best at each charge that the defect held. A relaxation stops, often at its first step in the second functional, once it is predicted to gain under 4 meV more in the first or 8 meV in the second, and that gain is counted. One that runs out of steps may have up to 50 meV left. The size correction (after Kumagai and Oba) uses a static permittivity of 8.2 to 8.5 by axis. Of two sites it is on the one that is lowest at a charge of +1, by 0.03 eV in PBEsol. Its other charges were started only there, and on another site its levels may differ.", "VASP then ran HSE06 on two of the defect's structures and on the perfect cell, with the atoms held. Those are the states that were stable in r²SCAN or might become so, and the hybrid hasn't tested any other charge. The valence-band top is the perfect cell's highest level, moved by r²SCAN's step from its k-point to the true top, and the gap of 3.8 eV is HSE06's by our DFT code.", "As the Fermi level rises through the gap, the defect's charge goes from +1 to −1. (+1/−1) lies 3.68 eV above the valence-band top and 0.08 eV below the conduction-band bottom. It takes more than one electron at once, but there the charge 0 lies 0.03 eV higher by a hydrogen-like estimate, so near that a negative U isn't shown.", "Counting from the valence-band top, the study from r²SCAN's energies, in the same gap, has (+1/−1) at 3.61 eV.", "At a charge of +1, it has 4 S at 2.26 Å, where Zn had 4 S at 2.32 Å. At a charge of −1, it has 4 S at 2.33 to 2.55 Å and 1 Zn at 2.40 Å, where Zn had 4 S at 2.32 Å, and lies 0.5 Å off the site, and one Zn atom has moved 1.2 Å towards the defect's site.", "The level (+1/−1) lies so near the conduction-band bottom that the charge −1 may not be stable. HSE06 often makes so wide a gap too narrow, by a few tenths of an eV or, in the widest, by over 2 eV, so levels may lie further from one edge or both than is given, and one just inside the true gap may be missed."]}, "run_times": {"this_property": ["Our DFT code, r²SCAN single point (10 atoms, 49 k-points): 4 s on 4 vCPUs (Intel Xeon 6975P-C).", "Our DFT code, HSE06 single point with band energies (10 atoms, 25 k-points, bands at 3 k-points): 27 s on 16 vCPUs (AMD EPYC).", "Our DFT code, r²SCAN single point with band energies (10 atoms, 144 k-points, bands at 4 k-points): 11 s on 4 vCPUs (AMD EPYC).", "Our DFT code, r²SCAN DFPT Γ-point phonons, permittivity and Born charges with their ground state (10 atoms, 49 k-points, further k-points of its own for the field's response): 24 s on 16 vCPUs (AMD EPYC).", "pydefect, finite-size charge corrections, 14 runs: 2 to 5 s each on 4 vCPUs (AMD EPYC), summing to 42 s.", "Its runs, timed or not, include those on the perfect crystal, and the semilocal search for the defect's structures."]}}